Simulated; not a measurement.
{"title": "The residual resistivity of Ta (bcc) with H between the sites, 12.0 for each 100 of all its sites", "composition, at.%": {"Ta": 89.3, "H": 10.7}, "the perfect crystal": "Ta (bcc), Im-3m (229)", "series": ["The residual resistivity of Ta (bcc) with H between the sites", "The residual resistivity of Ta (bcc) with defects, about 12 for each 100 of all the crystal's sites", "The residual resistivity of conductors with H between the sites, about 12 for each 100 of all the crystal's sites"], "method": "The Kubo–Greenwood formula, summed by our own script on the levels and velocities of plane-wave PAW DFT in VASP 6.6.1, in r²SCAN, PBEsol and LDA, all on structures that PBEsol relaxed at 400 eV on 2×2×2 k-points. Each method has one self-consistent run on each cell, on 8 other inequivalent k-points, at 400 eV, with a Gaussian smearing of 0.1 eV and the PBE PAW datasets H and Ta. The runs have no spin, and no moments were tried. A periodic cell conducts perfectly by itself, so each one's conductivity, as a mean over directions, was summed with an added scattering rate η of 0.1 to 0.5 eV (a Lorentzian's half width), and fitted to 1/(ρ + aη) + cη. The result is the cells' mean ρ, and the extrapolation is our own. The atoms are at rest, so it leaves out phonons, as well as grain boundaries, surfaces, spin–orbit coupling and localisation beyond the cell.", "structures found by": "Three supercells of different shapes each had 200 Ta sites. In each, 24 H atoms were put at random, but at least 2.1 Å apart, on images of one place. That place is the lowest that the learned potential PET-MAD found for a lone one, by relaxing it from 3 holes and points between neighbours. Each cell was shaken and relaxed on PET-MAD, and PBEsol then relaxed its atoms and its cell. The disorder is frozen in, and wasn't annealed. We didn't calculate whether the crystal would hold so much, or would hold it in this form, so a real film may instead have other defects, clusters or a second phase.", "our tests": "We compared about 680 of our results with about 3 defects for each 100 sites, in PBEsol, with the dilute limit by another method and program, which they needn't match exactly. In hosts with ample carriers, about 530 defects with no spin gave a median of 0.99 times that limit, with four fifths between 0.78 and 1.22 times, and all between 0.3 and 2.5. Another 70 weak scatterers, whose limit is under 5 µΩ·cm, gave 0.8 to 2.3 times, and 34 that were run with spin 0.2 to 1.9. In semimetals and other hosts with few carriers, 46 gave 0.1 to 3.3 times. That leaves out the cases that we call unresolved and ten whose guests lay in another place, and no larger amount was compared. The functionals share these errors, so their spread is no bound on them.", "lab check": "This method narrowly passed its lab check on crystals. r²SCAN (or PBEsol, for three with moments) was off by a factor of 1.32 on average, where our limit for passing is 1.35, against the measured residual resistivities of 21 crystals with 2 to 26% of vacancies or solutes. It gave 0.6 to 1.3 times the measured value, but 3.5 times for one nitride whose perfect crystal is unstable. It put in the right order all ten pairs that differ only in amount, and whose measured values differ by over 20%. None had interstitials or exchanged atoms, and none was of NiAl, TiN, Ru, Mo, Rh or Ir.", "results": {"r²SCAN": {"the residual resistivity, in µΩ·cm": 7.7, "the same from each cell alone, µΩ·cm": [7.6, 8.5, 7.1], "the same from η of 0.2 to 0.6 eV, µΩ·cm": 8.1, "the same for the perfect crystal, which should give zero, µΩ·cm": 0.0, "states at the Fermi level, per eV and atom": 0.99, "the perfect crystal's states there": 1.2}, "PBEsol": {"the residual resistivity, in µΩ·cm": 7.7, "the same from each cell alone, µΩ·cm": [7.9, 8.2, 7.1], "the same from η of 0.2 to 0.6 eV, µΩ·cm": 8.1, "the same for the perfect crystal, which should give zero, µΩ·cm": 0.0, "states at the Fermi level, per eV and atom": 1.0, "the perfect crystal's states there": 1.3}, "LDA": {"the residual resistivity, in µΩ·cm": 7.8, "the same from each cell alone, µΩ·cm": [8.1, 8.2, 7.0], "the same from η of 0.2 to 0.6 eV, µΩ·cm": 8.2, "the same for the perfect crystal, which should give zero, µΩ·cm": 0.0, "states at the Fermi level, per eV and atom": 1.0, "the perfect crystal's states there": 1.3}}, "the methods' range, as % of their mean": 1, "the resistivity over the number of defects for each 100 of all the sites, µΩ·cm": {"r²SCAN": 0.64, "PBEsol": 0.64, "LDA": 0.65}, "each element's rough share of the states at the Fermi level within the atoms' spheres, in r²SCAN, %": {"Ta": 100, "H": 0}, "the relaxed cells, in PBEsol": {"density, g/cm³": 16.8, "the perfect crystal's density, g/cm³": 17.1, "swelling over the perfect crystal with as many sites, % by volume (unsure by 0.5 points or more)": 1.9, "a guest's mean number of host atoms within 1.25 times its distance from the second nearest": {"Ta": 4.0}, "the largest principal strain of any cell against the perfect crystal, at equal volumes, % (unsure by up to 2 points)": 0.2, "rms move of the atoms from their sites, Å": 0.05, "shortest and typical distance from an atom of the first element to the nearest of the second, Å": {"H–H": [2.3, 3.12], "H–Ta": [1.88, 1.9], "Ta–Ta": [2.74, 2.8]}}, "the first cell": {"vectors, Å": [[-3.29, -6.587, -13.167], [3.286, -13.175, 6.585], [-14.822, -1.653, 4.945]], "atoms, Å": [["H", -0.05, -18.12, -5.81], ["H", 1.64, -9.87, 2.48], ["H", -14.82, -10.72, -3.29], ["H", -11.52, -9.09, -6.58], ["H", -11.52, -10.69, 3.31], ["H", -11.54, -17.21, 0.02], ["H", -8.23, -7.38, -0.04], ["H", -9.88, -14.82, -2.4], ["H", -6.57, -14.8, 0.83], ["H", -11.55, -12.38, -3.3], ["H", -11.5, -5.75, -3.28], ["H", -9.88, -12.36, 1.66], ["H", -9.87, -18.12, -2.4], ["H", 0.81, -14.83, 3.29], ["H", -0.01, -12.31, -1.65], ["H", -13.15, -8.25, -9.08], ["H", -1.68, -14.0, 0.02], ["H", 0.79, -16.46, -1.64], ["H", -6.58, -8.22, 2.52], ["H", -4.93, -9.89, 4.18], ["H", -15.71, -8.26, -6.55], ["H", -1.66, -5.8, -6.56], ["H", -13.19, -8.22, 2.41], ["H", -3.27, -8.22, 2.49], ["Ta", -9.87, -19.75, -3.38], ["Ta", -8.21, -18.12, -4.97], ["Ta", -6.57, -16.47, -6.55], ["Ta", -6.57, -19.76, -3.3], ["Ta", -4.94, -18.12, -4.92], ["Ta", -3.32, -16.47, -6.58], ["Ta", -1.68, -14.81, -8.22], ["Ta", -1.74, -18.13, -4.91], ["Ta", -14.84, -14.84, -4.94], ["Ta", -13.18, -13.2, -6.59], ["Ta", -14.86, -18.06, -1.69], ["Ta", -13.18, -16.47, -3.29], ["Ta", -11.54, -14.84, -4.96], ["Ta", -9.88, -13.16, -6.58], ["Ta", -8.22, -11.51, -8.22], ["Ta", -6.58, -9.88, -9.87], ["Ta", -4.94, -8.24, -11.51], ["Ta", -13.2, -19.72, 0.04], ["Ta", -11.6, -18.15, -1.64], ["Ta", -9.87, -16.47, -3.37], ["Ta", -8.21, -14.82, -4.96], ["Ta", -6.57, -13.17, -6.57], ["Ta", -4.93, -11.53, -8.21], ["Ta", -3.31, -9.91, -9.87], ["Ta", -8.15, -18.12, -1.61], ["Ta", -6.56, -16.47, -3.29], ["Ta", -4.93, -14.83, -4.93], ["Ta", -3.31, -13.19, -6.58], ["Ta", -1.67, -11.56, -8.23], ["Ta", -4.93, -18.12, -1.64], ["Ta", -3.31, -16.47, -3.29], ["Ta", -1.69, -14.82, -4.96], ["Ta", -0.06, -16.45, -3.35], ["Ta", -16.52, -9.98, -6.57], ["Ta", -14.85, -8.25, -8.25], ["Ta", -14.84, -11.6, -4.99], ["Ta", -13.23, -9.94, -6.58], ["Ta", -11.45, -8.2, -8.25], ["Ta", -14.87, -14.83, -1.64], ["Ta", -13.25, -13.24, -3.3], ["Ta", -11.52, -11.52, -5.0], ["Ta", -9.8, -9.91, -6.59], ["Ta", -8.22, -8.23, -8.23], ["Ta", -6.6, -6.6, -9.85], ["Ta", -13.27, -16.44, 0.0], ["Ta", -11.6, -14.83, -1.62], ["Ta", -9.82, -13.16, -3.34], ["Ta", -8.2, -11.53, -4.95], ["Ta", -6.58, -9.89, -6.58], ["Ta", -4.96, -8.25, -8.23], ["Ta", -3.34, -6.6, -9.85], ["Ta", -11.51, -18.13, 1.7], ["Ta", -9.82, -16.42, 0.02], ["Ta", -8.15, -14.82, -1.64], ["Ta", -6.57, -13.18, -3.3], ["Ta", -4.94, -11.53, -4.94], ["Ta", -3.31, -9.89, -6.59], ["Ta", -1.72, -8.24, -8.24], ["Ta", -8.22, -18.08, 1.6], ["Ta", -6.55, -16.51, -0.02], ["Ta", -4.92, -14.82, -1.65], ["Ta", -3.31, -13.17, -3.29], ["Ta", -1.67, -11.53, -4.93], ["Ta", -3.3, -16.49, 0.01], ["Ta", -1.68, -14.85, -1.7], ["Ta", -0.03, -13.19, -3.34], ["Ta", -0.05, -16.47, 0.07], ["Ta", -14.79, -8.26, -4.88], ["Ta", -13.16, -6.58, -6.56], ["Ta", -14.84, -11.58, -1.59], ["Ta", -13.1, -9.87, -3.29], ["Ta", -11.51, -8.21, -4.89], ["Ta", -9.84, -6.57, -6.58], ["Ta", -13.21, -13.19, 0.01], ["Ta", -11.52, -11.51, -1.6], ["Ta", -9.87, -9.87, -3.32], ["Ta", -8.21, -8.25, -4.94], ["Ta", -6.58, -6.6, -6.59], ["Ta", -4.97, -4.95, -8.23], ["Ta", -13.13, -16.43, 3.29], ["Ta", -11.54, -14.8, 1.66], ["Ta", -9.88, -13.2, -0.05], ["Ta", -8.23, -11.52, -1.67], ["Ta", -6.58, -9.89, -3.31], ["Ta", -4.95, -8.24, -4.94], ["Ta", -3.38, -6.63, -6.58], ["Ta", -9.89, -16.45, 3.32], ["Ta", -8.27, -14.83, 1.7], ["Ta", -6.56, -13.1, -0.03], ["Ta", -4.95, -11.51, -1.67], ["Ta", -3.31, -9.87, -3.3], ["Ta", -1.67, -8.26, -4.94], ["Ta", -6.57, -16.46, 3.32], ["Ta", -4.88, -14.83, 1.7], ["Ta", -3.37, -13.13, 0.0], ["Ta", -1.72, -11.47, -1.65], ["Ta", -0.02, -9.86, -3.31], ["Ta", -1.67, -14.86, 1.73], ["Ta", 0.04, -13.18, 0.04], ["Ta", 1.69, -14.83, 1.6], ["Ta", -16.44, -6.64, -3.33], ["Ta", -14.77, -8.29, -1.63], ["Ta", -13.21, -6.62, -3.26], ["Ta", -13.18, -9.89, -0.01], ["Ta", -11.51, -8.24, -1.64], ["Ta", -9.8, -6.62, -3.28], ["Ta", -8.22, -4.94, -4.93], ["Ta", -13.12, -13.15, 3.3], ["Ta", -11.58, -11.51, 1.59], ["Ta", -9.88, -9.88, -0.02], ["Ta", -8.21, -8.28, -1.72], ["Ta", -6.58, -6.59, -3.3], ["Ta", -4.96, -4.96, -4.92], ["Ta", -11.51, -14.83, 4.95], ["Ta", -9.88, -13.21, 3.38], ["Ta", -8.17, -11.5, 1.64], ["Ta", -6.58, -9.89, -0.04], ["Ta", -4.93, -8.22, -1.66], ["Ta", -3.31, -6.59, -3.3], ["Ta", -1.66, -4.9, -4.88], ["Ta", -9.89, -16.46, 6.6], ["Ta", -8.23, -14.84, 4.96], ["Ta", -6.58, -13.18, 3.33], ["Ta", -4.95, -11.53, 1.64], ["Ta", -3.3, -9.87, -0.02], ["Ta", -1.67, -8.23, -1.66], ["Ta", -4.94, -14.83, 4.94], ["Ta", -3.29, -13.18, 3.32], ["Ta", -1.65, -11.51, 1.65], ["Ta", -0.01, -9.87, -0.01], ["Ta", -1.66, -14.83, 4.97], ["Ta", -0.04, -13.13, 3.31], ["Ta", -13.17, -13.24, 6.58], ["Ta", -14.79, -4.94, -1.65], ["Ta", -14.92, -8.23, 1.6], ["Ta", -13.17, -6.58, -0.01], ["Ta", -11.53, -4.9, -1.58], ["Ta", -13.24, -9.89, 3.32], ["Ta", -11.47, -8.22, 1.6], ["Ta", -9.94, -6.54, -0.02], ["Ta", -8.22, -4.92, -1.65], ["Ta", -6.58, -3.31, -3.26], ["Ta", -11.51, -11.56, 5.01], ["Ta", -9.81, -9.84, 3.31], ["Ta", -8.27, -8.25, 1.65], ["Ta", -6.53, -6.53, -0.02], ["Ta", -4.94, -4.94, -1.63], ["Ta", -3.33, -3.36, -3.25], ["Ta", -11.52, -14.83, 8.25], ["Ta", -9.87, -13.19, 6.61], ["Ta", -8.23, -11.55, 4.96], ["Ta", -6.63, -9.94, 3.31], ["Ta", -4.93, -8.21, 1.57], ["Ta", -3.28, -6.57, -0.02], ["Ta", -1.67, -4.94, -1.65], ["Ta", -8.24, -14.84, 8.21], ["Ta", -6.59, -13.2, 6.6], ["Ta", -4.94, -11.62, 4.99], ["Ta", -3.24, -9.94, 3.3], ["Ta", -1.58, -8.23, 1.6], ["Ta", -0.01, -6.57, -0.01], ["Ta", -3.3, -13.2, 6.6], ["Ta", -1.67, -11.54, 4.97], ["Ta", -0.07, -9.89, 3.33], ["Ta", -0.02, -13.18, 6.59], ["Ta", 1.61, -11.54, 4.94], ["Ta", -14.81, -4.95, 1.66], ["Ta", -13.18, -6.54, 3.32], ["Ta", -11.54, -4.94, 1.65], ["Ta", -9.87, -3.3, 0.02], ["Ta", -13.18, -9.83, 6.56], ["Ta", -11.52, -8.22, 4.95], ["Ta", -9.87, -6.6, 3.3], ["Ta", -8.22, -4.93, 1.66], ["Ta", -6.58, -3.29, 0.01], ["Ta", -11.48, -11.54, 8.29], ["Ta", -9.88, -9.89, 6.6], ["Ta", -8.24, -8.24, 4.97], ["Ta", -6.58, -6.5, 3.34], ["Ta", -4.92, -4.91, 1.66], ["Ta", -3.29, -3.29, 0.02], ["Ta", -1.62, -1.67, -1.58], ["Ta", -9.88, -13.2, 9.86], ["Ta", -8.25, -11.54, 8.21], ["Ta", -6.6, -9.89, 6.61], ["Ta", -4.94, -8.17, 5.0], ["Ta", -3.29, -6.51, 3.33], ["Ta", -1.65, -4.95, 1.65], ["Ta", -0.01, -3.31, 0.02], ["Ta", -1.66, -8.24, 4.97], ["Ta", -0.01, -6.6, 3.3], ["Ta", -13.18, -3.32, 3.29], ["Ta", -13.19, -6.61, 6.57], ["Ta", -11.54, -4.97, 4.94], ["Ta", -9.88, -3.37, 3.25], ["Ta", -8.21, -1.66, 1.63], ["Ta", -8.24, -4.95, 4.93], ["Ta", -6.58, -3.28, 3.29], ["Ta", -4.94, -1.64, 1.65], ["Ta", -0.02, -0.08, -0.03]]}, "run_times": ["relaxations with the learned potential PET-MAD, and not DFT, 5 runs (55 to 224 atoms): 25 to 104 s each on 4 vCPUs (AMD EPYC).", "PBEsol relaxation, in VASP, 8 runs (200 to 224 atoms): 259 to 3,465 s each on 32 vCPUs (AMD EPYC).", "r²SCAN single point with optical matrix elements, in VASP, 6 runs (200 to 224 atoms): 2,288 to 4,531 s each on 32 vCPUs (AMD EPYC, Intel Xeon).", "PBEsol single point with optical matrix elements, in VASP, 6 runs (200 to 224 atoms): 925 to 3,686 s each on 32 vCPUs (AMD EPYC, Intel Xeon).", "LDA single point with optical matrix elements, in VASP, 6 runs (200 to 224 atoms): 1,363 to 3,112 s each on 32 vCPUs (AMD EPYC, Intel Xeon)."]}